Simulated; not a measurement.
{"series": "Crystals of M(C7H14NOS)3 (C7H14NOS is CC(C)N(C(=O)[S-])C(C)C)", "what_changes": "the metal M, or the crystal's form", "about": "These values are gathered from the members' own records, and the series may have further members that aren't given here. A pair of members is compared in the methods that have both. The methods disagree on it if two put it in opposite orders, each by more than any stated margin, and it's otherwise too close to tell if one is within that margin. Signs are counted likewise. A percentage is null where the mean size is within the margin. Agreement between methods doesn't show that they're right.", "quantities": [{"quantity": "the static energy of sublimation, in kJ/mol", "methods_and_checks": ["Plane-wave PAW DFT in VASP 6.6.1, at 520 eV, without spin–orbit coupling. rev-vdW-DF2 relaxed the crystal, with its cell and in its starting symmetry unless a mode at Γ proved clearly unstable, and the free molecule. r²SCAN-D4, r²SCAN+rVV10 and, in all but the dearest crystals, PBE0-D4 are single points on those structures. The compound is taken to stay this crystal and to evaporate whole: melting, other crystal forms, the loss of a ligand and decomposition weren't calculated, so a value doesn't show that it can be sublimed. In a check against measurements, rev-vdW-DF2 met our marks for enthalpies and temperatures, but missed our mark for changes between like compounds. They're mostly halides, carbonyls, cyclopentadienyls and β-diketonates, with no amide or alkoxide. Some vibrations, single points and gases' shapes were redone after its first scores. On 69 measured crystals the enthalpy's mean error was 13% in rev-vdW-DF2, 13% in r²SCAN-D4, 19% in r²SCAN+rVV10 and 11% in PBE0-D4, with biases of +8%, +3%, +17% and +3%. Part of that is the measurements', as two of one compound differ by 13% on average, in the 39 that have several. In rev-vdW-DF2 the change between 92 like pairs was off by 14 kJ/mol (81% of its mean size), with the right sign in 40 of the 53 changes of 10 kJ/mol or more. On 29, the kelvins at which a measured pressure is reached were off by 8%, 12%, 8% and 12%, in that order of methods, and the pressures by a mean 1.0, 1.6, 1.0 and 1.7 powers of ten. For the 16 metal-organics, hypothetical packings included, log10 of the calculated pressure over the measured one averaged +1.2, +1.9, +0.1 and +2.4, and 9 M(acac)3's entropies of sublimation were 12 to 20% too high, which r²SCAN+rVV10's high enthalpies offset. Hypothetical packings were off by 24% in 25 enthalpies and 15% in 6 temperatures, in rev-vdW-DF2. The worst temperature, ZrBr4's, was off by -44%."], "members": [{"member": "Ga(C7H14NOS)3 in P-1, hypothetical, packed as its analogue in COD 7213025", "note": "In the gas Ga–O is over 6% from the crystal's length, so the molecule's own bonding changes as it leaves. Free Ga(C7H14NOS)3 has 2 modes under 15 cm⁻¹ in size. Unless it's only a group's turning, such a mode swings too far in the harmonic model, and each may overstate the pressure two to four times.", "rev-vdW-DF2": 180.4, "r²SCAN-D4": 152.4, "r²SCAN+rVV10": 176.8, "PBE0-D4": 150.1}, {"member": "In(C7H14NOS)3 in P-1, COD 7213025", "note": "Free In(C7H14NOS)3 has 2 modes under 15 cm⁻¹ in size. Unless it's only a group's turning, such a mode swings too far in the harmonic model, and each may overstate the pressure two to four times.", "rev-vdW-DF2": 194.1, "r²SCAN-D4": 167.3, "r²SCAN+rVV10": 193.2, "PBE0-D4": 165.2}], "agreement": {"margin": 2.0, "all methods": {"on_each_member's_sign": {"agree": 2, "disagree": 0}, "on_each_pair's_order": {"agree": 1, "disagree": 0}}, "r²SCAN-D4 against rev-vdW-DF2": {"on_each_member's_sign": {"agree": 2, "disagree": 0}, "on_each_pair's_order": {"agree": 1, "disagree": 0}, "mean_difference": -27.4, "mean_absolute_difference_as_percent_of_the_mean_size": 14.6, "mean_absolute_difference_in_changes_between_members_as_percent_of_their_mean_size": 8.8}, "r²SCAN+rVV10 against rev-vdW-DF2": {"on_each_member's_sign": {"agree": 2, "disagree": 0}, "on_each_pair's_order": {"agree": 1, "disagree": 0}, "mean_difference": -2.25, "mean_absolute_difference_as_percent_of_the_mean_size": 1.2, "mean_absolute_difference_in_changes_between_members_as_percent_of_their_mean_size": 19.7}, "PBE0-D4 against rev-vdW-DF2": {"on_each_member's_sign": {"agree": 2, "disagree": 0}, "on_each_pair's_order": {"agree": 1, "disagree": 0}, "mean_difference": -29.6, "mean_absolute_difference_as_percent_of_the_mean_size": 15.8, "mean_absolute_difference_in_changes_between_members_as_percent_of_their_mean_size": 10.2}}}, {"quantity": "the temperature at which the crystal's vapour pressure is 133 Pa, in K", "methods_and_checks": ["Plane-wave PAW DFT in VASP 6.6.1, at 520 eV, without spin–orbit coupling. rev-vdW-DF2 relaxed the crystal, with its cell and in its starting symmetry unless a mode at Γ proved clearly unstable, and the free molecule. r²SCAN-D4, r²SCAN+rVV10 and, in all but the dearest crystals, PBE0-D4 are single points on those structures. The compound is taken to stay this crystal and to evaporate whole: melting, other crystal forms, the loss of a ligand and decomposition weren't calculated, so a value doesn't show that it can be sublimed. Every method shares rev-vdW-DF2's harmonic vibrations. The crystal has no thermal expansion or disorder, which overstates the entropy of sublimation and the pressure. The gas is ideal, with one conformer and any mirror image. Above its melting point the real pressure is the liquid's, which is lower. In a check against measurements, rev-vdW-DF2 met our marks for enthalpies and temperatures, but missed our mark for changes between like compounds. They're mostly halides, carbonyls, cyclopentadienyls and β-diketonates, with no amide or alkoxide. Some vibrations, single points and gases' shapes were redone after its first scores. On 69 measured crystals the enthalpy's mean error was 13% in rev-vdW-DF2, 13% in r²SCAN-D4, 19% in r²SCAN+rVV10 and 11% in PBE0-D4, with biases of +8%, +3%, +17% and +3%. Part of that is the measurements', as two of one compound differ by 13% on average, in the 39 that have several. In rev-vdW-DF2 the change between 92 like pairs was off by 14 kJ/mol (81% of its mean size), with the right sign in 40 of the 53 changes of 10 kJ/mol or more. On 29, the kelvins at which a measured pressure is reached were off by 8%, 12%, 8% and 12%, in that order of methods, and the pressures by a mean 1.0, 1.6, 1.0 and 1.7 powers of ten. For the 16 metal-organics, hypothetical packings included, log10 of the calculated pressure over the measured one averaged +1.2, +1.9, +0.1 and +2.4, and 9 M(acac)3's entropies of sublimation were 12 to 20% too high, which r²SCAN+rVV10's high enthalpies offset. Hypothetical packings were off by 24% in 25 enthalpies and 15% in 6 temperatures, in rev-vdW-DF2. The worst temperature, ZrBr4's, was off by -44%."], "members": [{"member": "Ga(C7H14NOS)3 in P-1, hypothetical, packed as its analogue in COD 7213025", "note": "In the gas Ga–O is over 6% from the crystal's length, so the molecule's own bonding changes as it leaves. Free Ga(C7H14NOS)3 has 2 modes under 15 cm⁻¹ in size. Unless it's only a group's turning, such a mode swings too far in the harmonic model, and each may overstate the pressure two to four times.", "rev-vdW-DF2": 503.0, "r²SCAN-D4": 422.0, "r²SCAN+rVV10": 492.0, "PBE0-D4": 415.0}, {"member": "In(C7H14NOS)3 in P-1, COD 7213025", "note": "Free In(C7H14NOS)3 has 2 modes under 15 cm⁻¹ in size. Unless it's only a group's turning, such a mode swings too far in the harmonic model, and each may overstate the pressure two to four times.", "rev-vdW-DF2": 520.0, "r²SCAN-D4": 446.0, "r²SCAN+rVV10": 518.0, "PBE0-D4": 440.0}], "agreement": {"margin": 5.0, "all methods": {"on_each_member's_sign": {"agree": 2, "disagree": 0}, "on_each_pair's_order": {"agree": 1, "disagree": 0}}, "r²SCAN-D4 against rev-vdW-DF2": {"on_each_member's_sign": {"agree": 2, "disagree": 0}, "on_each_pair's_order": {"agree": 1, "disagree": 0}, "mean_difference": -77.5, "mean_absolute_difference_as_percent_of_the_mean_size": 15.2, "mean_absolute_difference_in_changes_between_members_as_percent_of_their_mean_size": 41.2}, "r²SCAN+rVV10 against rev-vdW-DF2": {"on_each_member's_sign": {"agree": 2, "disagree": 0}, "on_each_pair's_order": {"agree": 1, "disagree": 0}, "mean_difference": -6.5, "mean_absolute_difference_as_percent_of_the_mean_size": 1.3, "mean_absolute_difference_in_changes_between_members_as_percent_of_their_mean_size": 52.9}, "PBE0-D4 against rev-vdW-DF2": {"on_each_member's_sign": {"agree": 2, "disagree": 0}, "on_each_pair's_order": {"agree": 1, "disagree": 0}, "mean_difference": -84.0, "mean_absolute_difference_as_percent_of_the_mean_size": 16.4, "mean_absolute_difference_in_changes_between_members_as_percent_of_their_mean_size": 47.1}}}]}